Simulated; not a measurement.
{"formula": "Ba2SrYS4", "space_group": "P2/m", "property": "plasma frequency and Fermi velocity", "method": {"name": "r²SCAN+rVV10", "program": "The DFT code and BoltzTraP2 26.3.1", "known_error": "In our tests on 28 metals, its plasma frequencies missed the measured ones by 13% in the median and were mostly too high, most of all in the magnets Fe and FeSn, at 1.7 and 2.6 times the measured."}, "notes": ["BoltzTraP2 interpolated the bands from 708 irreducible k-points. The sums over the Fermi surface are at 300 K, without spin–orbit coupling. The plasma frequency is Drude's, unscreened. All electrons are taken to have one mean free path λ, which isn't calculated. Correlations that make electrons heavier are left out."], "structure": {"cell": {"a": 7.348, "b": 4.215, "c": 7.504, "beta": 108.81}, "sites": [["Ba", "1a", 0, 0, 0], ["Ba", "1e", 0.5, 0.5, 0], ["Sr", "1f", 0, 0.5, 0.5], ["Y", "1g", 0.5, 0, 0.5], ["S", "2m", 0.256, 0, 0.7224], ["S", "2n", 0.2736, 0.5, 0.2837]], "relaxed_in": "r²SCAN+rVV10", "starting_structure": "a calculated one from the Alexandria database"}, "values": {"plasma_frequency_eV": 3.33, "rms_fermi_velocity_1e5_m_per_s": 6.98, "resistivity_times_mean_free_path_1e-16_ohm_m2": 31.1, "lowest_plasma_frequency_eV": 3.11, "highest_plasma_frequency_eV": 3.5, "resistivity_times_mean_free_path_along_best_axis_1e-16_ohm_m2": 28.7, "resistivity_times_mean_free_path_along_worst_axis_1e-16_ohm_m2": 35.4}, "ground_state": {"method": "r²SCAN+rVV10", "program": "dft", "energy_above_hull_meV_per_atom": 29, "magnetic_order": "none"}, "notes_on_the_results": {"notes": ["The plasma frequency is 3.50 eV along b, 3.37 along [101] and 3.11 along [10−1], with a root mean square of 3.33. On their own k-mesh, these sums have 0.24 states per eV and atom at the Fermi level.", "The resistivity times λ is 28.7 × 10⁻¹⁶ Ω m² along b, 30.1 at 2° from [101] and 35.4 along [10−1], with a harmonic mean of 31.1."]}, "run_times": {"this_property": ["r²SCAN+rVV10 single point with band energies, 5 runs (8 atoms, 224 k-points): from 7 s (bands at 100 k-points) to 16 s (bands at 708 k-points) on 16 vCPUs (AMD EPYC), summing to 58 s.", "BoltzTraP2, band interpolation and Boltzmann transport, 3 runs (8 atoms, 2 bands): from 3 s (100 irreducible k-points) to 3 s (708 irreducible k-points) on 4 vCPUs (AMD EPYC), summing to 9 s.", "Together these used 16 vCPU-minutes."]}}